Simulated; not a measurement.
{"formula": "BaMgH4", "space_group": "Cmcm", "property": "quasiparticle band gap", "method": {"name": "G₀W₀ from r²SCAN, without phonons or spin–orbit coupling, but for the values that name the coupling", "program": "dft", "known_error": "In our tests on 44 semiconductors without heavy atoms, none an oxide, G₀W₀ from r²SCAN missed the measured band gap by 0.15 eV on average, and was more often too wide."}, "notes": ["For the gap with spin–orbit coupling, each band edge is moved as the coupling moves it in r²SCAN.", "Excitons absorb light below this gap: by some tens of meV in a covalent semiconductor, by up to several tenths of an eV in an oxide, and by 1 to 4 eV where molecular ions or separate groups, such as NO₂⁻ or VO₄³⁻, hold them.", "The DFT code gives the quasiparticle levels, and our own scripts extrapolate them in plane waves and k-points and interpolate them onto a denser mesh of k-points.", "Coordinates of k are in the reciprocal axes of the conventional cell."], "structure": {"cell": {"a": 4.17, "b": 13.681, "c": 5.68}, "sites": [["Ba", "4c", 0, 0.3629, 0.25], ["Mg", "4c", 0, 0.0961, 0.25], ["H", "4a", 0, 0, 0], ["H", "4c", 0, 0.5836, 0.25], ["H", "8f", 0, 0.1891, 0.0083]], "relaxed_in": "r²SCAN", "starting_structure": "a calculated one from the Materials Project"}, "values": {"band_gap_eV": 4.35, "gap_type": "indirect", "valence_top_at": "zone-boundary point k = (0, 1, 0)", "conduction_bottom_at": "near k = (0.27, 1, 0)", "least_direct_gap_eV": 4.68, "least_direct_gap_at": "near k = (0, 0.78, 0)", "numerical_error_eV": 0.06, "quasiparticle_weight_at_valence_top": 0.78, "quasiparticle_weight_at_conduction_bottom": 0.82, "gap_between_the_same_states_in_r²SCAN_eV": 2.82, "gap_between_the_same_states_with_bare_exchange_eV": 9.6, "band_gap_with_spin_orbit_eV": 4.35, "least_direct_gap_with_spin_orbit_eV": 4.69}, "ground_state": {"method": "r²SCAN", "program": "dft", "energy_above_hull_meV_per_atom": 5, "band_gap_eV": 2.82, "magnetic_order": "none"}, "notes_on_the_results": {"notes": ["On 72 k-points, with the screening and the empty bands cut off at 100 eV, G₀W₀'s gap is an unconverged 4.16 eV. Extrapolating the mesh, from 36 and 72 points, changes that by 0.00 eV. Extrapolating the basis, by runs with harder PAW files and cutoffs of up to 260 eV on a coarser mesh, and by a remainder that is fitted to higher cutoffs in small cells, changes it by +0.20 eV. An edge lies between the mesh's points, where the correction is interpolated. The numerical error is about ±0.06 eV, mostly from the basis.", "Spin–orbit coupling changes r²SCAN's gap by under 0.02 eV."]}, "run_times": {"this_property": ["G₀W₀@r²SCAN quasiparticle energies with their ground state, 5 runs (12 atoms): from 12 s (6 k-points, 392 bands, 100 eV screening cutoff) to 1.9 min (6 k-points, 1,566 bands, 260 eV screening cutoff) on 4 vCPUs (Intel Xeon), summing to 4.3 min.", "G₀W₀@r²SCAN quasiparticle energies with their ground state (12 atoms, 72 k-points, 392 bands, 100 eV screening cutoff): 13 s on 16 vCPUs (Intel Xeon).", "r²SCAN single point with band energies, 2 runs (12 atoms, 72 k-points): 9 s (bands at 1 k-point) and 12 s (bands at 17 k-points) on 4 vCPUs (Intel Xeon).", "r²SCAN+SOC single point with band energies (12 atoms, 72 k-points, with a search for the band edges over many further k-points): 12 s on 16 vCPUs (Intel Xeon).", "Together these used 25 vCPU-minutes."]}}